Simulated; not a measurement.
{"formula": "LaIrPdSn2", "space_group": "P2_1/m", "property": "band gap", "method": {"name": "HSE06, without phonons or spin–orbit coupling", "program": "dft", "known_error": "In our tests HSE06 closed several narrow gaps, of up to 0.3 eV, and an optical one of 0.75 eV. A zero can also be false where the real crystal has a lower symmetry."}, "values": {"band_gap_eV": 0.0, "band_gap_with_spin_orbit_eV": null}, "structure": {"cell": {"a": 4.671, "b": 4.641, "c": 10.362, "beta": 92.09}, "sites": [["La", "2e", 0.2386, 0.25, 0.2525], ["Ir", "2e", 0.2645, 0.25, 0.6277], ["Pd", "2e", 0.7957, 0.25, 0.0017], ["Sn", "2e", 0.2832, 0.25, 0.8767], ["Sn", "2e", 0.7539, 0.25, 0.5007]], "relaxed_in": "r²SCAN", "starting_structure": "a calculated one from the Open Quantum Materials Database"}, "ground_state": {"method": "r²SCAN", "program": "dft", "energy_above_hull_meV_per_atom": 0, "band_gap_eV": 0.0, "band_gap_with_spin_orbit_eV": 0.0, "magnetic_order": "none"}, "notes_on_the_results": {"notes": ["HSE06 with spin–orbit coupling wasn't run, since so plain a metal would have no gap with it either."]}, "run_times": {"this_property": ["HSE06 single point with band energies (10 atoms, 64 k-points, bands at 7 k-points): 36 s on 16 vCPUs (AMD EPYC)."]}}